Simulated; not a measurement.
{"formula": "Cs2BeI5", "space_group": "Cm", "property": "relaxed structure and formation energy", "method": {"name": "r²SCAN+rVV10", "program": "our DFT code"}, "notes": ["A learned potential took the relaxation's first steps, and DFT finished it. No distortion of lower symmetry was looked for, except any that an order of spins or orbitals brings, so the crystal may be unstable against one.", "The values with spin–orbit coupling rest on a further run, with no atom moved. All the others leave it out. In our tests on six compounds, our DFT code and VASP differed by 0.01 eV per atom on average in the coupling's effect on the formation energy.", "The hull is built from a list of measured and predicted phases of these elements, in the same method. Most of those were relaxed by a learned potential and then loosely by DFT, which in a few left the potential's cell as it was.", "The states at the Fermi level are averaged over about 0.1 eV.", "A label such as I1 counts that element's sites, in the structure's order.", "The formation energy is relative to bcc Cs, hcp Be and solid I₂.", "Our list of phases has no other structure of this formula, so none was compared."], "caution": "Some of these results are doubtful; see the notes after them.", "values": {"formation_energy_eV_per_atom": -1.112, "energy_above_hull_meV_per_atom": 77, "cohesive_energy_eV_per_atom": 2.7, "band_gap_eV": 0.0, "states_at_fermi_level_per_eV_per_atom": 0.07, "unenhanced_sommerfeld_coefficient_mJ_per_K2_per_mol_of_atoms": 0.17, "density_g_per_cm3": 4.11, "volume_Å3_per_atom": 45.88, "magnetic_order": "none", "formation_energy_with_spin_orbit_eV_per_atom": -1.101, "band_gap_with_spin_orbit_eV": 0.0, "states_at_fermi_level_with_spin_orbit_per_eV_per_atom": 0.08, "dimensions_of_bonding": 3, "is_polar": true, "nearest_neighbours_Å": {"Be–I": 2.39, "I–I": 3.33, "Cs–I": 3.79}, "neighbours": {"Cs": "8 I at 3.79 to 4.04 Å", "Be": "4 I (2 at 2.39, 1 at 2.41 and 1 at 2.58 Å) [BeI₄ tetrahedron, angles 106 to 120°]", "I1": "1 Be at 2.41 Å and 4 Cs (2 at 3.86 and 2 at 3.89 Å)", "I2": "1 Be at 2.58 Å, 2 I at 3.33 and 3.34 Å and 2 Cs at 4.04 Å", "I3": "2 I at 3.33 and 3.34 Å (172° apart) and 4 Cs (2 at 3.94 and 2 at 3.97 Å)", "I4": "1 Be at 2.39 Å and 3 Cs (1 at 3.79, 1 at 3.80 and 1 at 3.86 Å)"}, "lowest_mixture_of_other_formulas": [{"formula": "Cs2BeI4", "space_group": "Pnma", "share_of_atoms": 0.583, "formation_energy_eV_per_atom": -1.355, "structure_is_by_analogy": true}, {"formula": "CsI4", "space_group": "P2_1/c", "share_of_atoms": 0.208, "formation_energy_eV_per_atom": -0.77, "structure_is_from": "the Materials Project"}, {"formula": "CsBeI3", "space_group": "C2/m", "share_of_atoms": 0.208, "formation_energy_eV_per_atom": -1.146, "structure_is_by_analogy": true}], "energy_above_that_mixture_meV_per_atom": 77}, "structure": {"cell": {"a": 9.614, "b": 11.934, "c": 6.659, "beta": 106.1}, "sites": [["Cs", "4b", 0, 0.2296, 0], ["Be", "2a", 0.3918, 0, 0.2988], ["I", "2a", 0.2664, 0, 0.9317], ["I", "2a", 0.6679, 0, 0.349], ["I", "2a", 0.6934, 0, 0.8582], ["I", "4b", 0.3393, 0.1734, 0.4419]], "relaxed_in": "r²SCAN+rVV10", "before_relaxation": {"source": "a calculated one from the Alexandria database", "space_group": "Cm", "cell": {"a": 10.289, "b": 12.243, "c": 6.775, "beta": 109.36}, "sites": [["Cs", "4b", 0, 0.2283, 0], ["Be", "2a", 0.3963, 0, 0.2929], ["I", "2a", 0.2697, 0, 0.9238], ["I", "2a", 0.6591, 0, 0.3688], ["I", "2a", 0.693, 0, 0.8863], ["I", "4b", 0.3475, 0.1701, 0.4316]]}}, "notes_on_the_results": {"notes": ["No moments survive from a start with parallel spins.", "In our runs, under 1% of the halogen-rich crystals that began from a measured structure were metals without moments. So the real crystal may distort, split its valences or take moments, and have a gap, though HSE06 seldom opened one in such a metal's own structure."], "on_the_method": {"known_error": "On compounds with a large volume per atom in our tests, it missed measured formation enthalpies by 0.06 eV per atom and volumes by 1.7% on average. Its competing phases and elements may have used any of our builds. Put on one zero, their energies agreed within 0.13 meV per atom in nine of ten, but about one magnetic run in fifty ended in another state."}}, "run_times": {"relaxation_and_ground_state": ["The learned potential PET-MAD, first guess at the structure, which DFT may not use (8 atoms): 20 s on 4 vCPUs (Intel Xeon).", "Our DFT code, r²SCAN+rVV10 single point, 3 runs (8 atoms): from 10 s (60 k-points, light settings) to 38 s (60 k-points, spin-polarised, light settings) on 4 vCPUs, summing to 71 s.", "Our DFT code, r²SCAN+rVV10 relaxation, 3 runs (8 atoms): from 44 s (120 k-points, 9 steps) to 63 s (270 k-points, 4 steps) on 16 vCPUs (Intel Xeon), summing to 2.8 min.", "Our DFT code, r²SCAN+rVV10 single point with band energies (8 atoms, 147 k-points, bands at 188 k-points): 34 s on 16 vCPUs (Intel Xeon).", "Our DFT code, r²SCAN+rVV10 single point with density of states (8 atoms, 60 k-points, 480-point k-mesh for the density of states): 18 s on 16 vCPUs (Intel Xeon).", "Our DFT code, r²SCAN+rVV10+SOC single point with density of states (8 atoms, 60 k-points, 480-point k-mesh for the density of states): 68 s on 16 vCPUs (Intel Xeon).", "Together these used 83 vCPU-minutes."]}}